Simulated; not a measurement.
{"formula": "Cu2GaAlS4", "space_group": "I-4", "property": "refractive index and optical absorption", "method": {"name": "r²SCAN by independent particles, moved to HSE06's gap, without excitons, local fields, phonons or spin–orbit coupling", "program": "dft", "known_error": "In our tests on 54 crystals with direct gaps over 1.2 eV, it missed the refractive index measured below the gap by 3% on average, while Abbe numbers were about a quarter too high, and absorption near the edge was often only half the measured."}, "notes": ["The onsets share the error of HSE06's gap. In our tests on 80 compounds of Cu or Ag, HSE06 missed the measured gap by 0.35 eV on average, and was usually too narrow.", "The remaining notes are on the crystal's structure and ground state.", "r²SCAN puts Cu's and Ag's filled d levels too high, so such a compound's gap is typically 0.6 to 1.1 eV too narrow, and can close."], "structure": {"cell": {"a": 5.308, "c": 10.49}, "sites": [["Cu", "2a", 0, 0, 0], ["Cu", "2c", 0, 0.5, 0.25], ["Ga", "2b", 0, 0, 0.5], ["Al", "2d", 0, 0.5, 0.75], ["S", "8g", 0.2465, 0.252, 0.626]], "relaxed_in": "r²SCAN", "starting_structure": "a calculated one from the Materials Project"}, "values": {"refractive_index_at_long_wavelengths": 2.47, "electronic_permittivity": 6.08, "refractive_index_at_589_nm": 2.61, "refractive_index_at_589_nm_by_polarisation": {"across c": 2.62, "along c": 2.61}, "birefringence_at_long_wavelengths": 0.014, "birefringence_at_589_nm": 0.011, "abbe_number": null, "onset_of_direct_absorption_at_1_per_μm_eV": 2.74, "onset_above_band_gap_eV": 0.13, "onset_of_direct_absorption_at_10_per_μm_eV": 3.56, "direct_absorption_at_589_nm_per_μm": 0, "efficiency_of_an_ideal_solar_cell_0.5_μm_thick_by_direct_absorption_percent": 8.3}, "ground_state": {"method": "r²SCAN", "program": "dft", "energy_above_hull_meV_per_atom": 1, "magnetic_order": "none"}, "notes_on_the_results": {"notes": ["Every transition is moved up by 0.90 eV, which makes the least direct gap 2.61 eV, as in HSE06. That is also its band gap.", "The transition across r²SCAN's least direct gap, at Γ, is allowed: its Kane energy 2|p|²/m is 1.4 eV, as a mean over polarisations (0.00 across c and 4.1 along c). Another strong transition lies only 0.14 eV higher, and isn't counted.", "Some polarisation reaches 1 per μm at 2.64 eV, and at 2.78 eV all of them do, a spread of 0.14 eV. By axis, it is first reached at 2.78 eV across c and 2.64 eV along c.", "Up to 10 eV, the mean ε₂, smoothed, has peaks of 4.1 at 3.8 eV, 7.0 at 5.7 eV, 9.2 at 7.1 eV and 10 at 8.4 eV.", "The mean index rises by 0.1480 from 656 to 486 nm, for an Abbe number of 10.9, which doesn't count, since the crystal absorbs at or near those wavelengths.", "Sunlight (AM1.5G) offers 4.9 mA/cm² above the band gap of 2.61 eV, of which a film 500 nm thick on a mirror, with no reflection at its front, absorbs 3.9. With only the radiative loss of a perfect absorber with that gap, a film's efficiency would be 8.3%."]}, "run_times": {"this_property": ["HSE06 single point with band energies (8 atoms, 75 k-points, bands at 1 k-point): 25 s on 16 vCPUs (AMD EPYC).", "r²SCAN single point with independent-particle optics, 2 runs (8 atoms, 128 k-points): 8 s (1 k-point for the optics, 14 empty bands) and 1.7 min (30 empty bands) on 4 vCPUs (AMD EPYC).", "Together these used 14 vCPU-minutes."]}}